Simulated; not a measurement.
{"formula": "La4Ru", "space_group": "I4_1/amd", "property": "orbital make-up of the electronic states", "method": {"name": "r²SCAN, with Löwdin's projections of the states", "program": "our DFT code", "known_error": "In our tests on 61 crystals, our DFT code and VASP agreed within 0.05 eV on a centre and 1 point on a share nine times in ten, but another choice of orbitals often changes a share by 10 to 60% of itself, and typically moves a centre by 0.1 eV, or by 0.3 for an early metal's d and 0.7 for a metal's p."}, "notes": ["Our DFT code projects the states on free atoms' orbitals, made orthogonal by Löwdin's method, and our own script averages over energy, so counts and shares are approximate.", "A shell's centre is the mean energy of the middle 80% of its filled states, over all its element's atoms, and its marks are the means around their 10% and 90% points. Its count includes its share of the bonds, so a formally empty shell has one too.", "Energies are from the Fermi level, and states are counted down to −12 eV, or −17 for La 5d. A shell may have gaps between its marks, so its centre is a mean and needn't be a level. Weight in a distant band can pull a mark far out, and the centre too.", "Densities of states are of both spins, and are converged to about 5%, except beside narrow peaks and in dips. Those at the Fermi level are averaged over about 0.1 eV, so beside a steep edge they take in its tail.", "The rest of the states lies in shells that aren't named, such as most elements' outer s, or in no orbital, as between the atoms. Most metals' empty p shells aren't projected on, so their neighbours' counts and shares take in part of that weight.", "The d shell of La is wide enough to take in part of the neighbours' states, so its weight in the filled states and at the Fermi level can be too high.", "The f shell of La is empty in the free atom, so its count is mixed in from other states, and its weight in the filled states and at the Fermi level depends much on the projection."], "structure": {"origin_choice": 2, "cell": {"a": 8.872, "c": 8.799}, "sites": [["La", "16h", 0, 0.041, 0.2088], ["Ru", "4a", 0, 0.75, 0.125]], "relaxed_in": "r²SCAN", "starting_structure": "a calculated one from the Alexandria database"}, "values": {"filled_shells": {"La 5d": {"electrons_per_atom": 2.2, "centre_eV": -1.26, "lower_mark_eV": -2.7, "upper_mark_eV": -0.2}, "La 4f": {"electrons_per_atom": 0.1, "centre_eV": -1.6, "lower_mark_eV": -2.8, "upper_mark_eV": -0.2}, "Ru 4d": {"electrons_per_atom": 7.3, "centre_eV": -2.4, "lower_mark_eV": -2.9, "upper_mark_eV": -1.5}}, "states_at_the_fermi_level_per_eV_per_atom": 1.03, "mean_states_per_eV_per_atom_in_ranges_from_the_fermi_level": {"−1.5 to 0 eV": 1.06, "−0.3 to 0 eV": 1.05, "0 to 0.3 eV": 1.11, "0 to 1.5 eV": 1.45}, "shares_at_the_fermi_level_percent": {"La 5d": 80, "La 4f": 6, "Ru 4d": 3, "the rest": 11}, "states_at_the_fermi_level_per_eV_per_atom_of_its_element": {"La 5d": 1.03, "La 4f": 0.079, "Ru 4d": 0.17}}, "ground_state": {"method": "r²SCAN", "program": "our DFT code", "energy_above_hull_meV_per_atom": 0, "magnetic_order": "none"}, "notes_on_the_results": {"notes": ["Within 1.5 eV of the Fermi level the density of states, per eV and atom and averaged over about 0.1 eV, is highest (2.32) at the upper end of that range. Within 1.5 eV of the Fermi level it is lowest (0.57) at the lower end of that range."]}, "run_times": {"this_property": ["Our DFT code, r²SCAN single point with density of states (10 atoms, 6×6×6 k-mesh, 11×11×11 k-mesh for the density of states): 31 s on 16 vCPUs (AMD EPYC)."]}}